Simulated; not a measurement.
{"conductor": "ZrN (rock salt)", "space_group": "Fm-3m (225)", "shape": "a free-standing (100) film", "atoms_in_the_bare_cut's_repeat": "Zr6N6", "nominal_thickness_nm_at_r²SCAN's_lattice": 1.37, "series": ["The (100) films of ZrN (rock salt)"], "about": "The ballistic conductance counts the channels that are open along the current, with the atoms at rest. It's the most that this perfect periodic structure could pass, with ideal contacts, and isn't a resistivity: a real line conducts far less once it's longer than a mean free path, and roughness can scatter its surface's states most.", "method": "Plane-wave PAW DFT in VASP, in r²SCAN, PBEsol, RPBE and PBEsol+SOC, at 450 eV, with the datasets N and Zr_sv, about 15 Å of vacuum and no dipole correction. The structure is r²SCAN's, and in PBEsol and RPBE it's scaled evenly to that method's own bulk volume, without being relaxed again. PBEsol+SOC adds spin–orbit coupling to PBEsol's converged potential, without further self-consistency. The self-consistent run, which gives the work function, has a Gaussian smearing of 0.06 eV, and k-points that span 60 Å or more. In its fixed potential we took the bands and their slopes at 327 k-points in r²SCAN, on a mesh that is 2 times as fine near the Fermi level. Our own script then continued each level linearly across its cell of that mesh, found the chemical potential at 300 K, and averaged the number of open channels over the electrons' energies. The bulk's values are calculated likewise, along the same direction. The nominal thickness is that of a layer that holds the conductor's atoms at the bulk's mean volume for an atom. The excess energy is at 0 K, over as much of the bulk crystal as its atoms make. 1 fΩ m² is 10⁻¹⁵ Ω m², and one quantum is 77.5 µS.", "structure_found_by": "It's a flat cut through the crystal. It keeps r²SCAN's bulk lattice along its plane, in the shortest repeat. PBEsol relaxed all its atoms, both as cut and from a shaken start with no symmetry. The shaken one ended no lower, to within 5 meV, so r²SCAN then relaxed the other. Longer repeats and other packings weren't searched, so it needn't be the lowest form, and a real film might reconstruct or break up. r²SCAN's relaxation has 0.1 eV of smearing, and k-points that span 40 Å or more. With those it also tried a start with parallel moments and one with mixed signs. No moment of 0.1 μB stayed that lowers the cell by 3 meV, so the final runs start with no spin.", "tests": "Our sums gave free electrons' exact conductance within 1% in one, two and three dimensions, but they can miscount at a node or a small gap, usually upwards, unless the mesh there is very fine. Several metals' bulk conductances are within about 1% of those that a second code, our DFT code, gave by another method, and CoSi's and CuAl2's within 3%. A finer mesh moved most tested bulks' by at most about 1%. In seven films, of Cu, Ru, Mo, NiAl, MoP, CoSi and NbAs, a cutoff of 600 eV, 5 Å more vacuum, denser k-points or a finer mesh for the bands moved r²SCAN's conductance by at most 1.1%, its excess energy by 0.4% and its work function by 0.03 eV (0.7%). ", "lab_check": "The conductance hasn't been checked against measurements. The work functions missed our check, on 24 clean faces of ten elements, in films of 1.5 nm or more, against Derry, Kern and Worth's recommended values (as arXiv:1902.07811 quotes them). On average r²SCAN's were 0.28 eV (5.9%) off, PBEsol's 0.20 eV (4.2%) and RPBE's 0.41 eV (8.7%), mostly too low, where our mark was 5%. Their changes between faces were 38 to 43% off, against a mark of 35%, though about 89% had the right sign.", "results": {"r²SCAN": {"ballistic_conductance_along": {"[011]": {"in_quanta_of_2e2_over_h_per_nm_of_width": 16.2, "per_area_of_the_cross_section_per_fOhm_m2": 0.912, "the_bulk's_per_fOhm_m2": 1.13, "over_the_bulk's": 0.808, "quanta_with_the_chemical_potential_shifted_by_eV": {"-0.2": 16.3, "-0.1": 16.0, "+0.1": 16.5, "+0.2": 17.5}, "conductivity_over_the_bulk's_if_all_states_had_one_lifetime": 0.753}, "[001]": {"in_quanta_of_2e2_over_h_per_nm_of_width": 15.0, "per_area_of_the_cross_section_per_fOhm_m2": 0.848, "the_bulk's_per_fOhm_m2": 1.05, "over_the_bulk's": 0.807, "quanta_with_the_chemical_potential_shifted_by_eV": {"-0.2": 15.3, "-0.1": 15.0, "+0.1": 15.2, "+0.2": 16.0}, "conductivity_over_the_bulk's_if_all_states_had_one_lifetime": 0.753}}, "density_of_states_at_the_chemical_potential_per_eV_and_atom_of_the_conductor": 0.266, "the_bulk's_density_of_states": 0.323, "work_function_eV": 2.1, "excess_energy_eV_per_atom": 0.167, "excess_energy_per_nominal_surface_J_m2": 1.53}, "PBEsol": {"lengths_scaled_by": 0.9931, "ballistic_conductance_along": {"[011]": {"in_quanta_of_2e2_over_h_per_nm_of_width": 16.5, "per_area_of_the_cross_section_per_fOhm_m2": 0.935, "the_bulk's_per_fOhm_m2": 1.14, "over_the_bulk's": 0.817, "quanta_with_the_chemical_potential_shifted_by_eV": {"-0.2": 16.6, "-0.1": 16.5, "+0.1": 16.9, "+0.2": 17.9}, "conductivity_over_the_bulk's_if_all_states_had_one_lifetime": 0.761}, "[001]": {"in_quanta_of_2e2_over_h_per_nm_of_width": 15.3, "per_area_of_the_cross_section_per_fOhm_m2": 0.867, "the_bulk's_per_fOhm_m2": 1.06, "over_the_bulk's": 0.819, "quanta_with_the_chemical_potential_shifted_by_eV": {"-0.2": 15.5, "-0.1": 15.4, "+0.1": 15.5, "+0.2": 16.3}, "conductivity_over_the_bulk's_if_all_states_had_one_lifetime": 0.761}}, "density_of_states_at_the_chemical_potential_per_eV_and_atom_of_the_conductor": 0.269, "the_bulk's_density_of_states": 0.324, "work_function_eV": 2.32, "excess_energy_eV_per_atom": 0.17, "excess_energy_per_nominal_surface_J_m2": 1.58}, "RPBE": {"lengths_scaled_by": 1.0071, "ballistic_conductance_along": {"[011]": {"in_quanta_of_2e2_over_h_per_nm_of_width": 16.2, "per_area_of_the_cross_section_per_fOhm_m2": 0.907, "the_bulk's_per_fOhm_m2": 1.11, "over_the_bulk's": 0.815, "quanta_with_the_chemical_potential_shifted_by_eV": {"-0.2": 16.3, "-0.1": 16.2, "+0.1": 16.7, "+0.2": 17.7}, "conductivity_over_the_bulk's_if_all_states_had_one_lifetime": 0.76}, "[001]": {"in_quanta_of_2e2_over_h_per_nm_of_width": 15.0, "per_area_of_the_cross_section_per_fOhm_m2": 0.841, "the_bulk's_per_fOhm_m2": 1.03, "over_the_bulk's": 0.816, "quanta_with_the_chemical_potential_shifted_by_eV": {"-0.2": 15.2, "-0.1": 15.1, "+0.1": 15.3, "+0.2": 16.1}, "conductivity_over_the_bulk's_if_all_states_had_one_lifetime": 0.76}}, "density_of_states_at_the_chemical_potential_per_eV_and_atom_of_the_conductor": 0.285, "the_bulk's_density_of_states": 0.344, "work_function_eV": 2.1, "excess_energy_eV_per_atom": 0.127, "excess_energy_per_nominal_surface_J_m2": 1.15}, "PBEsol+SOC": {"lengths_scaled_by": 0.9931, "ballistic_conductance_along": {"[011]": {"in_quanta_of_2e2_over_h_per_nm_of_width": 16.4, "per_area_of_the_cross_section_per_fOhm_m2": 0.933, "the_bulk's_per_fOhm_m2": 1.14, "over_the_bulk's": 0.819, "quanta_with_the_chemical_potential_shifted_by_eV": {"-0.2": 16.4, "-0.1": 16.4, "+0.1": 16.8, "+0.2": 17.6}, "conductivity_over_the_bulk's_if_all_states_had_one_lifetime": 0.761}, "[001]": {"in_quanta_of_2e2_over_h_per_nm_of_width": 15.2, "per_area_of_the_cross_section_per_fOhm_m2": 0.861, "the_bulk's_per_fOhm_m2": 1.05, "over_the_bulk's": 0.818, "quanta_with_the_chemical_potential_shifted_by_eV": {"-0.2": 15.2, "-0.1": 15.3, "+0.1": 15.3, "+0.2": 16.0}, "conductivity_over_the_bulk's_if_all_states_had_one_lifetime": 0.761}}, "density_of_states_at_the_chemical_potential_per_eV_and_atom_of_the_conductor": 0.27, "the_bulk's_density_of_states": 0.324}}, "agreement_on_the_conductance_per_area": {"[011]": {"range_across_methods_as_percent_of_their_mean": 3, "it_is": "below the bulk's in every method"}, "[001]": {"range_across_methods_as_percent_of_their_mean": 3, "it_is": "below the bulk's in every method"}}, "inside_the_film": {"about": "In r²SCAN. The shares of the conductance along [011] weigh each state by its projections on the atoms' spheres, which favour d orbitals.", "layers": 6, "spacings_of_the_top_layers_in_the_bulk_and_here_A": [[2.291, 2.259], [2.291, 2.299], [2.291, 2.282]], "percent_of_the_conductance_by_layer_from_the_top": [["ZrN", 14.6], ["ZrN", 19.7], ["ZrN", 15.8], ["ZrN", 15.8], ["ZrN", 19.7], ["ZrN", 14.6]]}, "structure_in_r²SCAN": {"repeat_A": [[3.2402, 0.0, 0.0], [0.0, 3.2402, 0.0]], "currents'_directions": {"[011]": [1.0, 0.0, 0.0], "[001]": [0.707, 0.707, 0.0]}, "atoms_A": [["N", 0.0, 0.0, 7.46], ["Zr", 1.62, 1.62, 7.641], ["N", 1.62, 1.62, 9.78], ["Zr", 0.0, 0.0, 9.839], ["N", 0.0, 0.0, 12.157], ["Zr", 1.62, 1.62, 12.06], ["N", 1.62, 1.62, 14.343], ["Zr", 0.0, 0.0, 14.44], ["N", 0.0, 0.0, 16.72], ["Zr", 1.62, 1.62, 16.661], ["N", 1.62, 1.62, 19.04], ["Zr", 0.0, 0.0, 18.859]]}, "run_times": ["r²SCAN relaxation of a bulk crystal, in VASP, 2 runs (2 atoms): 19 to 39 s each on 16 vCPUs (AMD EPYC, Intel Xeon).", "r²SCAN bands of a bulk crystal, in VASP (2 atoms): 324 s on 16 vCPUs (Intel Xeon).", "PBEsol relaxation of a bulk crystal, in VASP, 2 runs (2 atoms): 15 to 22 s each on 16 vCPUs (AMD EPYC).", "PBEsol bands of a bulk crystal, in VASP (2 atoms): 155 s on 16 vCPUs (AMD EPYC).", "RPBE relaxation of a bulk crystal, in VASP, 2 runs (2 atoms): 8 to 14 s each on 16 vCPUs (AMD EPYC, Intel Xeon).", "RPBE bands of a bulk crystal, in VASP (2 atoms): 183 s on 16 vCPUs (Intel Xeon).", "PBEsol bands with spin–orbit coupling of a bulk crystal, in VASP (2 atoms): 1,030 s on 16 vCPUs (AMD EPYC).", "PBEsol relaxation of a film, in VASP, 2 runs (12 atoms): 160 to 595 s each on 16 vCPUs (AMD EPYC).", "r²SCAN relaxation of a film, in VASP (12 atoms): 555 s on 16 vCPUs (Intel Xeon).", "r²SCAN single point of a film, in VASP, 2 runs (12 atoms): 576 to 595 s each on 16 vCPUs (AMD EPYC, Intel Xeon).", "r²SCAN bands of a film, in VASP (12 atoms): 2,205 s on 16 vCPUs (AMD EPYC).", "r²SCAN single point of a bulk crystal, in VASP (2 atoms): 85 s on 16 vCPUs (AMD EPYC).", "PBEsol bands of a film, in VASP (12 atoms): 750 s on 16 vCPUs (AMD EPYC).", "PBEsol single point of a bulk crystal, in VASP (2 atoms): 40 s on 16 vCPUs (AMD EPYC).", "RPBE bands of a film, in VASP (12 atoms): 797 s on 16 vCPUs (AMD EPYC).", "RPBE single point of a bulk crystal, in VASP (2 atoms): 40 s on 16 vCPUs (AMD EPYC).", "PBEsol bands with spin–orbit coupling of a film, in VASP (12 atoms): 3,961 s on 16 vCPUs (AMD EPYC)."]}